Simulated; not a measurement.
{"formula": "Am2TiO4", "space_group": "I4/mmm", "property": "electric field gradients and quadrupole couplings", "method": {"name": "r²SCAN+U (U = 1.4 eV on Ti)", "program": "dft", "known_error": "In our tests on 74 crystals, none a known magnet or with a U, 83 quadrupole couplings lay typically 10% from the measured ones, but small ones can be far off, and in four salts with nearly degenerate d orbitals Fe's Mössbauer splittings were mostly 1.6 to 3 times too large."}, "notes": ["The gradients are for atoms at rest. Vzz is the tensor's principal value of largest size. A coupling is the size of eQVzz/h, for the isotope's tabulated quadrupole moment Q (Stone, IAEA, INDC(NDS)-0833, 2021). A site's number counts its element's sites in the structure's order.", "Spin–orbit coupling is left out, which can move the gradients at and beside Am. In our tests it moved some heavy elements' by next to nothing, and Bi's in Bi₂Se₃ by over half.", "The gradients are those of the magnetic state, whose order, uneven filling of the orbitals or slight distortion can give a site a gradient or an asymmetry that the structure's symmetry forbids. Where it makes a site's atoms differ, the largest is given. An NQR line leaves out the hyperfine field of that order, which would split it.", "The remaining notes are on the crystal's structure and ground state.", "Rough estimates, from structures that learned potentials relaxed, put some other structures of this formula higher, and DFT didn't calculate them.", "Nearly all the compounds of Am from which the hull is built are copies of like elements' compounds, so a missing competing phase is likelier than usual.", "A partly filled 5f shell has several states in r²SCAN, and a calculation can end in one that is up to 0.1 eV per atom above the lowest, with another gap and another ranking of the magnetic orders. In our tests against measurement, r²SCAN bound trivalent americium too weakly, by about 0.8 eV for each Am atom, and tetravalent by 0.4. So it can make americium divalent where it really isn't.", "The ground state's moments on americium are the spins alone, without the orbital moments that spin–orbit coupling brings. In trivalent americium, the usual kind, the orbital moment cancels the spin, so americium may really have no moment.", "r²SCAN puts the filled 5f levels of americium too high and the empty ones too low, which can close a gap, and then makes its magnetic order unreliable.", "r²SCAN+U can choose the wrong magnetic order, or give one to a crystal that really has none."], "caution": "Some of these results are doubtful; see the notes after them.", "values": {"sites": {"Am": {"Vzz_1e21_V_per_m2": null}, "Ti": {"Vzz_1e21_V_per_m2": 1.66, "asymmetry": 0.0, "Vzz_axis": "along c (towards a neighbouring O)", "isotope": "49Ti", "quadrupole_coupling_size_MHz": 9.93, "highest_NQR_line_MHz": 2.13}, "O1": {"Vzz_1e21_V_per_m2": 0.33, "asymmetry": 0.39, "isotope": "17O", "quadrupole_coupling_size_MHz": 0.207, "highest_NQR_line_MHz": 0.06}, "O2": {"Vzz_1e21_V_per_m2": -1.37, "asymmetry": 0.0, "isotope": "17O", "quadrupole_coupling_size_MHz": 0.849, "highest_NQR_line_MHz": 0.255}}}, "structure": {"cell": {"a": 3.906, "c": 12.349}, "sites": [["Am", "4e", 0, 0, 0.3552], ["Ti", "2a", 0, 0, 0], ["O", "4c", 0, 0.5, 0], ["O", "4e", 0, 0, 0.1636]], "relaxed_in": "r²SCAN+U (U = 1.4 eV on Ti)", "starting_structure": "a guess, made by putting other elements into another crystal's structure, with its cell estimated from like compounds, by learned potentials and a fit to DFT's volumes"}, "ground_state": {"method": "r²SCAN+U", "program": "dft", "energy_above_hull_meV_per_atom": 3, "magnetic_order": "ferromagnetic", "kind_of_order_is_decided_in_this_method": false}, "notes_on_the_results": {"notes": ["In 10²¹ V/m², Vzz comes out as −31.2 (asymmetry 0.00) at Am. That isn't given as a value, since the f shell may be partly filled, and this calculation can't be relied on for which of its orbitals are filled.", "At O1 and O2, a coarser mesh of k-points may change the gradient by up to a quarter, or by 0.04 × 10²¹ V/m² where it is small.", "The remaining notes are on the crystal's structure and ground state.", "The magnetic order is undecided, since the lowest states are too close to rank with confidence.", "The electrons with a U may settle in several states, and this is the lowest that a search found in this cell.", "The crystal comes out as a metal with its U, which suits insulators: a U favours moments, and an order of charges or orbitals that would open a gap can be missed.", "Spin–orbit coupling takes the ground state's density of states at the Fermi level from 0.23 to 0.00 per eV per atom."]}, "run_times": {"this_property": ["r²SCAN+U single point with electric field gradients, 2 runs (7 atoms, spin-polarised): 37 s (3,969 k-points) and 38 s (1,944 k-points) on 16 vCPUs (Intel Xeon)."]}}